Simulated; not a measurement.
{"formula": "Sc4AgAu3", "space_group": "R-3m", "property": "Bader charges", "method": {"name": "r²SCAN, with Bader's analysis of the density", "program": "our DFT code", "known_error": "In our tests on over 100 crystals, our DFT code's and VASP's mean charges of an element differed by 0.01 e in the median, and by about 0.3 e at most, in perchlorates, where our DFT code's match a calculation with all the electrons."}, "notes": ["A Bader charge is not an oxidation state: in a salt it's usually smaller, and in an alloy it also counts how the atoms share the space.", "Our own script averages the atoms' charges, and gives any maximum of the density on a bond between two like atoms of a non-metal or metalloid to those atoms.", "Electrons between the atoms, as in an electride, count as an atom's unless the density has a maximum there.", "The values leave out spin–orbit coupling."], "values": {"mean_charges_e": {"Sc": 1.63, "Ag": -1.1, "Au": -1.81}, "mean_basin_volumes_Å3": {"Sc": 11.2, "Ag": 24.2, "Au": 28.9}}, "structure": {"cell": {"a": 4.789, "c": 23.562}, "sites": [["Sc", "6c", 0, 0, 0.1268], ["Sc", "6c", 0, 0, 0.3772], ["Ag", "3a", 0, 0, 0], ["Au", "3b", 0, 0, 0.5], ["Au", "6c", 0, 0, 0.2557]], "relaxed_in": "r²SCAN", "starting_structure": "a calculated one from the Alexandria database"}, "ground_state": {"method": "r²SCAN", "program": "our DFT code", "energy_above_hull_meV_per_atom": 3, "magnetic_order": "none"}, "run_times": {"this_property": ["Our DFT code, r²SCAN single point with Bader charges (8 atoms, 784 k-points): 28 s on 4 vCPUs (AMD EPYC)."]}}